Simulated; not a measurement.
{"formula": "BaNi4O8", "space_group": "R-3m", "property": "core-level binding energy in X-ray photoemission", "of": {"line": "Ba 3d5/2"}, "method": {"name": "r²SCAN+U (U = 2.4 eV on Ni) without the valence electrons' spin–orbit coupling, with a core electron taken out of one atom in a supercell of 78 atoms, and the valence electrons relaxed (ΔSCF)", "program": "dft", "known_error": "We have set no line with a U against a measurement. Without one, r²SCAN's own energies in crystals with a gap were usually too high, by up to 1.3 eV for a 1s line and 3.8 for others."}, "notes": ["The spins were started in the crystal's antiferromagnetic order.", "Counted from the valence band's top, an energy tells as much of that top as of the atom's charge, and a spectrum that is counted from the Fermi level would lie higher.", "The energies are the calculation's own, with no measured line to set their scale. In the supercell, the DFT code's search for a lower state of the electrons was off. Satellites, vibrations and surfaces are left out.", "The remaining notes are on the crystal's structure and ground state.", "In our tests on oxides of divalent Mn or Ni, the gap in r²SCAN with a U was mostly too narrow, by up to 1.8 eV.", "r²SCAN+U can choose the wrong magnetic order, or give one to a crystal that really has none."], "structure": {"cell": {"a": 5.674, "c": 19.099}, "sites": [["Ba", "3a", 0, 0, 0], ["Ni", "3b", 0, 0, 0.5], ["Ni", "9d", 0.5, 0, 0.5], ["O", "6c", 0, 0, 0.2168], ["O", "18h", 0.1565, 0.8435, 0.1151]], "relaxed_in": "r²SCAN+U (U = 2.4 eV on Ni)", "starting_structure": "a calculated one from the Materials Project"}, "values": {"binding_energy_from_the_valence_band_top_eV": 777.92, "counted_from": "the valence band's top"}, "ground_state": {"method": "r²SCAN+U", "program": "dft", "energy_above_hull_meV_per_atom": 48, "magnetic_order": "antiferromagnetic"}, "notes_on_the_results": {"notes": ["The same calculation in plain r²SCAN gives 778.18 eV.", "The hole leaves the supercell charged. The DFT code adds 0.32 eV for its periodic images, with the electrons' permittivity of 3.4 to 8.0 that it gives in PBEsol+U."]}, "run_times": {"this_property": ["r²SCAN+U single point (26 atoms, 24 k-points, spin-polarised): 24 s on 4 vCPUs (AMD EPYC).", "PBEsol+U DFPT permittivity and Born charges with their ground state (26 atoms, 98 k-points, 128-point k-mesh for the field's response in a reduced basis, spin-polarised): 11 min on 32 vCPUs (AMD EPYC).", "pydefect, image-charge correction: 1 s on 4 vCPUs (Intel Xeon).", "r²SCAN+U ΔSCF core-level binding energy from a ground state and a core-hole run (78 atoms, 8 k-points, spin-polarised): 5.4 min on 16 vCPUs (AMD EPYC).", "r²SCAN single point (26 atoms, 24 k-points, spin-polarised): 67 s on 4 vCPUs (AMD EPYC).", "r²SCAN ΔSCF core-level binding energy from a ground state and a core-hole run (78 atoms, 8 k-points, spin-polarised): 5.5 min on 16 vCPUs (AMD EPYC).", "Together these used 9.0 vCPU-hours."]}}